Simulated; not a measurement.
{"formula": "PbS", "space_group": "Cmcm", "property": "core-level binding energy in X-ray photoemission", "of": {"line": "S 2p3/2"}, "method": {"name": "HSE06 without the valence electrons' spin–orbit coupling, with a core electron taken out of one atom in a supercell of 48 atoms, and the valence electrons relaxed (ΔSCF)", "program": "dft", "known_error": "In our tests without moments, this calculation in HSE06 missed 25 measured lines of B to Ti by 0.45 eV on average, mostly on the low side."}, "notes": ["The hole leaves the supercell charged. The DFT code adds 0.16 eV for its periodic images, with the electrons' permittivity of 9.4 to 13.9 that it gives in r²SCAN.", "Counted from the valence band's top, an energy tells as much of that top as of the atom's charge, and a spectrum that is counted from the Fermi level would lie higher.", "The energies are the calculation's own, with no measured line to set their scale. In the supercell, the DFT code's search for a lower state of the electrons was off. Satellites, vibrations and surfaces are left out.", "The remaining notes are on the crystal's structure and ground state.", "Without spin–orbit coupling, the gap in r²SCAN+rVV10 of a compound of Pb, Bi or Po can be far wider than the real one, as it is in PbTe and Bi₂Te₃.", "With spin–orbit coupling a gap in r²SCAN+rVV10 is usually too narrow, so it needn't be nearer the real one than the gap without."], "structure": {"cell": {"a": 4.131, "b": 11.734, "c": 4.258}, "sites": [["Pb", "4c", 0, 0.1275, 0.25], ["S", "4c", 0, 0.3562, 0.25]], "relaxed_in": "r²SCAN+rVV10", "starting_structure": "a calculated one from the Materials Project"}, "values": {"binding_energy_from_the_valence_band_top_eV": 159.88, "counted_from": "the valence band's top"}, "ground_state": {"method": "r²SCAN+rVV10", "program": "dft", "energy_above_hull_meV_per_atom": 19, "magnetic_order": "none"}, "notes_on_the_results": {"notes": ["The same calculation in plain r²SCAN gives 162.14 eV. Part of that difference is the core's own, and alike in all of the element's crystals.", "The energies include +0.16 eV, by which a finer search of the k-points moves their zero in the ground state's own functional.", "The remaining notes are on the crystal's structure and ground state.", "The crystal lies 19 meV per atom above another structure of this formula, a measured one (COD 9013402) in space group Fm-3m."]}, "run_times": {"this_property": ["HSE06 single point (4 atoms, 72 k-points): 6 s on 16 vCPUs (AMD EPYC).", "r²SCAN DFPT permittivity and Born charges with their ground state (4 atoms, 200 k-points, 11×11×11 k-mesh for the density and further k-points of its own for the field's response): 1.7 min on 4 vCPUs (AMD EPYC).", "pydefect, image-charge correction: 1 s on 4 vCPUs (AMD EPYC).", "HSE06 ΔSCF core-level binding energy from a ground state and a spin-polarised core-hole run (48 atoms, 8 k-points): 26 min on 32 vCPUs (Intel Xeon).", "r²SCAN+rVV10 single point (4 atoms, 96 k-points): 7 s on 4 vCPUs (AMD EPYC).", "r²SCAN single point (4 atoms, 96 k-points): 6 s on 4 vCPUs (AMD EPYC).", "r²SCAN ΔSCF core-level binding energy from a ground state and a spin-polarised core-hole run (48 atoms, 8 k-points): 2.1 min on 16 vCPUs (Intel Xeon).", "Together these used 15 vCPU-hours."]}}